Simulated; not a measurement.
{"material": "amorphous Si₀.₇Ga₀.₃O₁.₈₅ on SiGe", "family": "amorphous insulators on silicon, germanium and other cubic channels", "design": {"channel": "SiGe", "host": "Si", "guest": "Ga", "share": 0.3, "nitrogen": 0}, "what": "band alignment of amorphous Si₀.₇Ga₀.₃O₁.₈₅ and SiGe(001), as the mean of 10 stacks", "method": "A stack is periodic, with two abrupt interfaces on SiGe(001), and has no native oxide, interlayer, hydrogen or fixed charge. The insulator has just enough extra anions to take the electrons of the faces' cut bonds. The channel is an unstrained, ordered cell of eight atoms, and not a random alloy. The insulator was melted and quenched between the faces by the learned potential PET-MAD, with every mass set to 25 u, under restraints that keep the channel whole, its back bonds free of anions, the anions apart and the film unpolarised. Then r²SCAN relaxed it for up to about eight steps at one k-point, with the channel's inner planes held, and lined up the two sides by the potentials at their atoms. The insulator's edges are medians over 6 cells of the glass alone, which PET-MAD quenched and r²SCAN relaxed. They are from PBE0 with 1/ε∞ of exact exchange, in one snapshot of PET-MAD's zero-point and 300 K vibrations. The channel's edges are HSE06's at r²SCAN's lattice, with the valence edge raised as spin–orbit coupling raises r²SCAN's. The code is our DFT code, but for the channel's lattice and spin–orbit shift and the glass's ε∞, which are VASP's. The optical permittivity is from r²SCAN in VASP.", "check_against_measurements": {"summary": "This method failed its check, against internal photoemission from one group on 12 channels and photoemission from seven groups on silicon. Between channels, a change in the insulator's conduction edge over the channel's valence edge was 0.68 eV off (root mean square), where 0.5 was allowed and predicting no change gives 0.70. A change of insulator was 0.69 eV off for electrons, against 0.64, and 0.87 for holes, against 0.92. Without silica, both were about twice as far off as predicting no change. Against internal photoemission, the conduction edges of insulators other than silica lay 0.5 eV too low on silicon, on average, and 0.5 eV too high on germanium. Barriers for holes were 0.7 eV too high on average, and Al₂O₃'s and HfO₂'s on silicon 0.9 to 2.3 eV too high. Nine of the alloy channels weren't compared, SiGe among them. The channel's gap, which the barrier for electrons subtracts, is unchecked, as are the density, the permittivity and the bonds.", "properties": {}}, "caveats": ["The potential feels no long-range field, and it sets where the ions near the interface end up, and so the interface's dipole. Melting eight pairs again in r²SCAN moved their mean barriers by up to 0.7 eV, and the standard errors leave that out.", "A stack has a gap if r²SCAN gives it over 0.3 eV at its one k-point. The others are averaged in, and the mean is unsound if they are the majority.", "By our own rule, a cell is partly crystallised if its cations' strongest Bragg peak is over half a perfect crystal's. Glassy ones have 0.15 to 0.4 of it, and some lie between.", "The hybrid's gaps of these glasses can miss those of real films by about 2 eV either way. Silica's is 9.9 eV against a measured 8.9 (Afanas'ev and Stesmans, 2000)."], "percent_of_stacks_with_a_gap": 70.0, "channel_gap_ev": 0.881, "values": {"electron_barrier_ev": 2.395, "hole_barrier_ev": 4.782, "insulator_gap_ev": 8.058, "density_g_cm3": 2.716, "optical_permittivity": 2.291}, "standard_errors_of_sampling": {"electron_barrier_ev": 0.188, "hole_barrier_ev": 0.197, "insulator_gap_ev": 0.12, "density_g_cm3": 0.038, "optical_permittivity": 0.017}, "standard_deviation_between_stacks_ev": 0.548, "with_the_glass_edges_from": {"r2scan": {"electron_barrier_ev": 1.163, "hole_barrier_ev": 2.404}, "hse06": {"electron_barrier_ev": 1.508, "hole_barrier_ev": 3.271}, "dielectric_dependent_pbe0_at_rest": {"electron_barrier_ev": 2.541, "hole_barrier_ev": 4.978}}, "partly_crystallised_but_counted_with_the_rest": {"stacks": "0 of 10", "cells_of_the_glass": "0 of 6"}, "definitions": "The barrier for holes is the channel's valence edge less the insulator's, and that for electrons is the insulator's conduction edge less the channel's. By our own rule, the glass's valence edge passes over one filled level for every 20 anions, which in oxides usually puts it 0.2 to 0.7 eV under the highest, and with nitrogen can put it further. Its conduction edge passes over up to as many empty levels that are spread over fewer than ten atoms.", "run_times": ["r²SCAN and HSE06 on the channel's crystal in our DFT code (8 atoms): 40 s on 16 vCPUs (AMD EPYC).", "melt, quench and vibrations of the glass with PET-MAD, 6 runs (114 atoms): 1,283 to 2,801 s each on 4 vCPUs (AMD EPYC, Intel Xeon).", "r²SCAN relaxation of the glass in our DFT code, 6 runs (114 atoms): 145 to 784 s each on 16 vCPUs (AMD EPYC, Intel Xeon).", "levels of the glass in our DFT code, once with HSE06 and twice with dielectric-dependent PBE0, 6 runs (114 atoms): 273 to 791 s each on 16 vCPUs (AMD EPYC, Intel Xeon).", "melt and quench of the insulator on the channel with PET-MAD, 10 runs (238 atoms): 671 to 2,438 s each on 16 vCPUs (AMD EPYC, Intel Xeon).", "r²SCAN relaxation of the stack in our DFT code, 10 runs (238 atoms): 186 to 750 s each on 16 vCPUs (AMD EPYC, Intel Xeon)."]}